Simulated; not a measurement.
{"material": "amorphous Y₄₄Zr₃₆Ta₂₀ oxide", "family": "amorphous high-κ oxides", "design": {"base": "Y", "second": "Zr", "second_percent": 36, "third": "Ta", "third_percent": 20, "fourth": null, "fourth_percent": 0, "nitrogen": 0}, "nominal_atomic_percent": {"O": 65.28, "Ta": 6.94, "Y": 15.28, "Zr": 12.5}, "method": "One cell of this glass, which learned potentials quenched from the melt and DFT then relaxed. One cell's values scatter about the glass's. Springs kept the hot anions from pairing. So fast a quench leaves more disorder than a real glass has, and the composition may really crystallise or unmix. VASP then calculated the cells in r²SCAN+rVV10 at one k-point, without spin. A cell counts as relaxed if no force is over 0.15 eV/Å. A learned potential proposes how the ions follow a strain or a field, and directions in which it slides are pinned. That can leave one cell's modulus a fifth too high. The moduli are Voigt's averages, an upper bound. Neighbours are counted within 1.32 times the cation's usual distance to its three nearest anions, and their means are over the cations. The mean bond length averages each kind of bond's median. The formation energy is from the elements' crystals and molecules, whose runs had their own cutoff and k-meshes, with no correction. The electrons' responses are plain r²SCAN's. The spectrum is of independent electrons on a finer mesh, with the empty bands raised by HSE06's shift. Tauc's line is fitted where α is 30,000 to 200,000 per cm, and no gap is given where it ends well below the cells' lowest transitions. The index is at 633 nm, from ε∞ in a finite field, with that spectrum's dispersion.", "check_against_measurements": {"summary": "Against measurements on dense films and bulk glasses of oxides and oxynitrides, this method's mean error, and its root-mean-square error in a change, were: density 1% low and 5% (45 cases); Young's modulus 18% low and 21% (29 cases); index 1% high and 3% (34 cases); dielectric constant κ 3% low and 37% (76 cases); Tauc gap 13% low and 23% (31 cases, and 1 with no value). Over amorphous materials of all sorts, they were 1% high and 2% for 50 bond lengths, and 1% high and 13% for 53 coordination numbers. No formation energy or thermal conductivity was compared.", "properties": {"density": {"bar": "met", "least_change_taken_as_resolved": "12%"}, "Young's modulus": {"bar": "missed, with an error in a change of 21% (23% among films), against a bar of 11% and 64% for predicting no change", "least_change_taken_as_resolved": "26%"}, "refractive index": {"bar": "missed, with an error in a change of 4.1% among films, against a bar of 3.5% and 19% for predicting no change", "least_change_taken_as_resolved": "7%"}, "dielectric constant κ": {"bar": "missed, with an error in a change of 37% (45% among films), against a bar of 15% and 90% for predicting no change", "least_change_taken_as_resolved": "57%"}, "Tauc gap": {"bar": "missed, with an error in a change of 23%, against a bar of 9% and 39% for predicting no change", "least_change_taken_as_resolved": "26%"}, "mean bond length": {"bar": "missed, with an error in a change of 2.7% among films, against a bar of 2% and 22% for predicting no change", "least_change_taken_as_resolved": "4%"}, "mean coordination number": {"bar": "missed, with an error in a change of 13% (15% among films), against a bar of 10% and 69% for predicting no change", "least_change_taken_as_resolved": "17%"}}}, "known_limit": "In the comparison with measurements, five of nine films with much La or Zr had a calculated κ of 1.6 to 1.8 times the measured one, though two of LaLuO₃ had a third too little. So a rise in κ that comes from adding either may not be real.", "atoms_in_the_cell": {"O": 64, "Ta": 7, "Y": 15, "Zr": 12}, "density_g_per_cm3": 6.029, "youngs_modulus_gpa": 113.888, "mean_coordination": 6.441, "mean_bond_length_angstrom": 2.189, "formation_energy_ev_per_atom": -3.647, "static_dielectric_constant": 20.109, "refractive_index": 2.08, "tauc_gap_ev": 5.264, "bulk_modulus_gpa": 117.203, "shear_modulus_gpa": 42.557, "electronic_dielectric_constant": 4.184, "hse06_gap_between_levels_at_gamma_ev": 5.185, "failures": [], "structure_from_the_learned_potential": {"cubic_cell_side_angstrom": 10.912, "positions_angstrom": {"O": [[1.76, 5.728, 5.303], [3.155, 8.683, 6.53], [4.614, 2.625, 1.013], [7.934, 6.211, 3.338], [3.724, 0.564, 9.576], [9.095, 2.286, 9.598], [0.442, 2.221, 0.726], [7.714, 4.932, 8.974], [4.964, 3.373, 9.271], [0.551, 8.722, 3.241], [3.409, 8.761, 9.461], [7.132, 10.504, 10.536], [9.718, 6.645, 7.759], [3.837, 5.198, 7.224], [5.373, 8.273, 0.379], [10.48, 8.652, 0.748], [8.009, 8.741, 1.541], [2.807, 8.865, 1.557], [2.714, 2.826, 7.961], [2.313, 2.393, 5.126], [0.439, 7.982, 5.828], [5.849, 8.912, 8.254], [6.327, 8.699, 5.343], [9.644, 10.585, 9.289], [5.828, 7.648, 2.875], [10.774, 5.99, 2.828], [6.03, 0.757, 8.46], [4.869, 10.895, 0.996], [8.469, 8.213, 9.656], [2.3, 3.524, 2.452], [8.813, 6.403, 0.789], [6.338, 6.595, 6.824], [5.27, 2.126, 3.656], [3.694, 9.509, 3.958], [4.951, 2.737, 6.512], [3.957, 5.999, 9.666], [0.907, 0.022, 6.552], [0.344, 0.465, 3.295], [2.491, 0.774, 2.202], [8.867, 8.735, 4.062], [1.273, 10.676, 10.727], [8.137, 3.136, 3.97], [8.837, 0.49, 4.298], [7.563, 2.98, 6.974], [10.345, 4.699, 10.047], [9.518, 3.868, 1.798], [0.724, 4.256, 7.408], [6.312, 10.575, 3.126], [10.88, 3.012, 3.768], [5.968, 4.588, 5.1], [1.505, 6.592, 8.154], [1.302, 6.545, 0.111], [7.365, 2.038, 1.415], [3.462, 0.495, 7.1], [0.979, 1.385, 8.916], [9.835, 5.171, 5.676], [4.208, 6.505, 4.636], [10.007, 2.063, 6.969], [3.779, 5.982, 1.405], [6.36, 5.106, 0.688], [2.474, 3.902, 10.552], [8.605, 9.857, 6.477], [9.708, 0.221, 0.92], [6.587, 0.534, 5.732]], "Ta": [[0.38, 6.243, 6.554], [7.559, 10.058, 4.609], [10.522, 1.186, 10.214], [1.593, 2.115, 3.413], [8.722, 9.644, 10.889], [4.473, 1.844, 8.131], [5.734, 1.442, 1.98]], "Y": [[6.083, 4.544, 7.657], [4.596, 10.171, 5.783], [7.841, 8.027, 7.549], [0.678, 4.555, 1.091], [2.356, 7.773, 4.556], [2.076, 10.227, 8.387], [9.383, 1.757, 2.582], [10.586, 9.986, 5.047], [8.217, 0.87, 7.695], [3.623, 4.407, 5.208], [4.239, 7.372, 7.807], [8.278, 4.124, 0.036], [9.421, 4.072, 7.869], [2.655, 1.691, 0.222], [10.3, 6.85, 9.918]], "Zr": [[4.449, 4.544, 0.242], [9.392, 4.729, 3.742], [4.76, 9.277, 2.286], [5.275, 10.03, 9.825], [3.069, 7.378, 0.136], [9.741, 7.675, 2.448], [2.384, 4.722, 8.629], [6.868, 6.991, 1.262], [1.051, 2.021, 6.889], [6.668, 2.596, 5.155], [6.171, 6.612, 4.691], [1.094, 10.092, 1.755]]}}, "structure_relaxed_by_dft": {"cubic_cell_side_angstrom": 10.913, "positions_angstrom": {"O": [[1.753, 5.733, 5.293], [3.148, 8.712, 6.541], [4.613, 2.622, 1.015], [7.931, 6.214, 3.327], [3.724, 0.563, 9.568], [9.101, 2.283, 9.606], [0.45, 2.214, 0.742], [7.721, 4.936, 8.983], [4.969, 3.371, 9.281], [0.557, 8.728, 3.25], [3.417, 8.763, 9.457], [7.133, 10.519, 10.538], [9.716, 6.636, 7.765], [3.838, 5.202, 7.235], [5.37, 8.274, 0.39], [10.478, 8.652, 0.75], [8.002, 8.733, 1.536], [2.802, 8.864, 1.55], [2.725, 2.846, 7.958], [2.317, 2.401, 5.122], [0.427, 7.988, 5.83], [5.859, 8.904, 8.265], [6.323, 8.7, 5.362], [9.661, 10.581, 9.285], [5.808, 7.644, 2.884], [10.772, 5.994, 2.829], [6.026, 0.75, 8.445], [4.861, 10.897, 0.989], [8.47, 8.216, 9.652], [2.298, 3.533, 2.452], [8.816, 6.392, 0.785], [6.345, 6.589, 6.827], [5.273, 2.12, 3.653], [3.69, 9.514, 3.96], [4.959, 2.745, 6.515], [3.971, 6.0, 9.664], [0.906, 0.022, 6.547], [0.342, 0.47, 3.286], [2.498, 0.772, 2.206], [8.861, 8.722, 4.065], [1.267, 10.678, 10.72], [8.132, 3.137, 3.965], [8.835, 0.483, 4.277], [7.57, 2.981, 6.974], [10.365, 4.681, 10.045], [9.53, 3.87, 1.799], [0.731, 4.259, 7.398], [6.305, 10.572, 3.124], [10.877, 3.009, 3.782], [5.961, 4.59, 5.095], [1.504, 6.601, 8.144], [1.305, 6.545, 0.095], [7.377, 2.038, 1.413], [3.438, 0.52, 7.09], [0.997, 1.397, 8.912], [9.827, 5.175, 5.676], [4.2, 6.528, 4.678], [10.016, 2.051, 6.983], [3.781, 5.979, 1.404], [6.364, 5.096, 0.684], [2.477, 3.897, 10.553], [8.601, 9.866, 6.469], [9.709, 0.221, 0.909], [6.585, 0.535, 5.725]], "Ta": [[0.37, 6.241, 6.552], [7.556, 10.055, 4.614], [10.539, 1.18, 10.212], [1.596, 2.114, 3.407], [8.721, 9.642, 10.89], [4.472, 1.847, 8.136], [5.743, 1.434, 1.977]], "Y": [[6.089, 4.544, 7.661], [4.59, 10.199, 5.78], [7.843, 8.026, 7.545], [0.688, 4.557, 1.089], [2.343, 7.791, 4.57], [2.075, 10.222, 8.374], [9.388, 1.758, 2.573], [10.577, 9.998, 5.053], [8.224, 0.871, 7.715], [3.616, 4.415, 5.213], [4.242, 7.375, 7.791], [8.281, 4.111, 0.041], [9.425, 4.064, 7.87], [2.662, 1.687, 0.223], [10.282, 6.834, 9.928]], "Zr": [[4.46, 4.536, 0.239], [9.393, 4.719, 3.738], [4.752, 9.277, 2.281], [5.274, 10.025, 9.833], [3.08, 7.375, 0.131], [9.741, 7.673, 2.453], [2.377, 4.734, 8.642], [6.874, 6.969, 1.285], [1.071, 2.027, 6.892], [6.662, 2.598, 5.156], [6.165, 6.618, 4.696], [1.091, 10.084, 1.754]]}}, "run_times": ["melt and quench on the learned potential PET-MAD-S 1.6 (with VASP's single points, to correct its pressure), 6 runs (98 to 101 atoms): 6,277 to 9,563 s each on 4 vCPUs (AMD EPYC).", "r²SCAN+rVV10 relaxation in VASP, 6 runs (98 to 101 atoms): 315 to 817 s each on 16 vCPUs (AMD EPYC, Intel Xeon).", "r²SCAN response to a field in VASP, 4 runs (98 to 101 atoms): 1,273 to 3,296 s each on 16 vCPUs (AMD EPYC, Intel Xeon).", "r²SCAN+rVV10 force constants in VASP, 4 runs (98 to 101 atoms): 484 to 949 s each on 16 vCPUs (AMD EPYC).", "r²SCAN+rVV10 elastic constants in VASP, 6 runs (98 to 101 atoms): 703 to 3,367 s each on 16 vCPUs (AMD EPYC, Intel Xeon).", "HSE06 levels in VASP, 4 runs (98 to 101 atoms): 220 to 342 s each on 16 vCPUs (AMD EPYC, Intel Xeon).", "r²SCAN optical spectrum in VASP, 4 runs (98 to 101 atoms): 616 to 1,073 s each on 16 vCPUs (AMD EPYC, Intel Xeon)."]}